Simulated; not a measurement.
{"series": "Ions by the loss of Et from SnEt2X, in the gas", "what_changes": "the ligand X", "about": "These values are gathered from the members' own records, and the series may have further members that aren't given here. A pair of members is compared in the methods that have both. The methods disagree on it if two put it in opposite orders, each by more than any stated margin, and it's otherwise too close to tell if one is within that margin. Signs are counted likewise. A percentage is null where the mean size is within the margin. Agreement between methods doesn't show that they're right.", "quantities": [{"quantity": "the threshold at 0 K of dissociative attachment, with the electron on what is lost, in eV", "methods_and_checks": ["A threshold is the least energy that an electron has to bring for the parts at rest, with no barrier or resonance calculated, and a negative one means that the step gives out energy. Single points in PySCF, in a triple-zeta basis with diffuse functions (quadruple zeta for CCSD(T)), on ωB97X-D3(BJ) structures, with a shared spin–orbit shift and, unless the value is vertical, zero-point energy. A member may never have been made. Each ion has the lowest form that any start reached. Other isomers weren't searched for, and may lie lower. Thresholds of attachment aren't checked against measurements."], "members": [{"member": "e⁻ + SnHEt2 → SnHEt + C2H5⁻ (X = H)", "ωB97M-V": 1.78, "PBE0-D3(BJ)": 1.93, "r²SCAN-D4": 1.92, "B2GP-PLYP-D3(BJ)": 1.83, "CCSD(T)": 1.78}, {"member": "e⁻ + SnEt3 → SnEt2 + C2H5⁻ (X = Et)", "ωB97M-V": 1.77, "PBE0-D3(BJ)": 1.91, "r²SCAN-D4": 1.89, "B2GP-PLYP-D3(BJ)": 1.81, "CCSD(T)": 1.77}, {"member": "e⁻ + SnEt2Cl → SnEtCl + C2H5⁻ (X = Cl)", "ωB97M-V": 1.49, "PBE0-D3(BJ)": 1.65, "r²SCAN-D4": 1.63, "B2GP-PLYP-D3(BJ)": 1.52, "CCSD(T)": 1.48}], "agreement": {"margin": 0.05, "all methods": {"on_each_member's_sign": {"agree": 3, "disagree": 0}, "on_each_pair's_order": {"agree": 2, "disagree": 0, "too_close_to_tell": 1}}, "PBE0-D3(BJ) against ωB97M-V": {"on_each_member's_sign": {"agree": 3, "disagree": 0}, "on_each_pair's_order": {"agree": 2, "disagree": 0, "too_close_to_tell": 1}, "mean_difference": 0.15, "mean_absolute_difference_as_percent_of_the_mean_size": 8.9, "mean_absolute_difference_in_changes_between_members_as_percent_of_their_mean_size": 6.9}, "r²SCAN-D4 against ωB97M-V": {"on_each_member's_sign": {"agree": 3, "disagree": 0}, "on_each_pair's_order": {"agree": 2, "disagree": 0, "too_close_to_tell": 1}, "mean_difference": 0.133, "mean_absolute_difference_as_percent_of_the_mean_size": 7.9, "mean_absolute_difference_in_changes_between_members_as_percent_of_their_mean_size": 6.9}, "B2GP-PLYP-D3(BJ) against ωB97M-V": {"on_each_member's_sign": {"agree": 3, "disagree": 0}, "on_each_pair's_order": {"agree": 2, "disagree": 0, "too_close_to_tell": 1}, "mean_difference": 0.04, "mean_absolute_difference_as_percent_of_the_mean_size": 2.4, "mean_absolute_difference_in_changes_between_members_as_percent_of_their_mean_size": 6.9}, "CCSD(T) against ωB97M-V": {"on_each_member's_sign": {"agree": 3, "disagree": 0}, "on_each_pair's_order": {"agree": 2, "disagree": 0, "too_close_to_tell": 1}, "mean_difference": -0.00333, "mean_absolute_difference_as_percent_of_the_mean_size": 0.2, "mean_absolute_difference_in_changes_between_members_as_percent_of_their_mean_size": 3.4}}}, {"quantity": "the threshold at 0 K of dissociative ionisation, in eV", "methods_and_checks": ["A threshold is the least energy that an electron has to bring for the parts at rest, with no barrier or resonance calculated, and a negative one means that the step gives out energy. Single points in PySCF, in a triple-zeta basis with diffuse functions (quadruple zeta for CCSD(T)), on ωB97X-D3(BJ) structures, with a shared spin–orbit shift and, unless the value is vertical, zero-point energy. A member may never have been made. Each ion has the lowest form that any start reached. Other isomers weren't searched for, and may lie lower. The check that follows covers only the members that are marked as within it. On 16 measured thresholds of dissociative ionisation (of halomethanes, three hydrides and three carbonyls), ωB97M-V is off by a mean of 0.25 eV (2.1%), which passes the limit of 3% that was set beforehand, as do its trends."], "members": [{"member": "e⁻ + SnHEt2 → SnHEt⁺ + C2H5 + 2 e⁻ (X = H)", "ωB97M-V": 9.38, "PBE0-D3(BJ)": 9.29, "r²SCAN-D4": 9.2, "B2GP-PLYP-D3(BJ)": 9.33, "CCSD(T)": 9.5}, {"member": "e⁻ + SnEt3 → SnEt2⁺ + C2H5 + 2 e⁻ (X = Et)", "ωB97M-V": 8.9, "PBE0-D3(BJ)": 8.77, "r²SCAN-D4": 8.67, "B2GP-PLYP-D3(BJ)": 8.82, "CCSD(T)": 9.02}, {"member": "e⁻ + SnEt2Cl → SnEtCl⁺ + C2H5 + 2 e⁻ (X = Cl)", "ωB97M-V": 9.36, "PBE0-D3(BJ)": 9.24, "r²SCAN-D4": 9.08, "B2GP-PLYP-D3(BJ)": 9.26, "CCSD(T)": 9.45}], "agreement": {"margin": 0.05, "all methods": {"on_each_member's_sign": {"agree": 3, "disagree": 0}, "on_each_pair's_order": {"agree": 2, "disagree": 0, "too_close_to_tell": 1}}, "PBE0-D3(BJ) against ωB97M-V": {"on_each_member's_sign": {"agree": 3, "disagree": 0}, "on_each_pair's_order": {"agree": 2, "disagree": 0, "too_close_to_tell": 1}, "mean_difference": -0.113, "mean_absolute_difference_as_percent_of_the_mean_size": 1.2, "mean_absolute_difference_in_changes_between_members_as_percent_of_their_mean_size": 8.3}, "r²SCAN-D4 against ωB97M-V": {"on_each_member's_sign": {"agree": 3, "disagree": 0}, "on_each_pair's_order": {"agree": 2, "disagree": 0, "too_close_to_tell": 1}, "mean_difference": -0.23, "mean_absolute_difference_as_percent_of_the_mean_size": 2.5, "mean_absolute_difference_in_changes_between_members_as_percent_of_their_mean_size": 20.8}, "B2GP-PLYP-D3(BJ) against ωB97M-V": {"on_each_member's_sign": {"agree": 3, "disagree": 0}, "on_each_pair's_order": {"agree": 2, "disagree": 0, "too_close_to_tell": 1}, "mean_difference": -0.0767, "mean_absolute_difference_as_percent_of_the_mean_size": 0.8, "mean_absolute_difference_in_changes_between_members_as_percent_of_their_mean_size": 10.4}, "CCSD(T) against ωB97M-V": {"on_each_member's_sign": {"agree": 3, "disagree": 0}, "on_each_pair's_order": {"agree": 2, "disagree": 0, "too_close_to_tell": 1}, "mean_difference": 0.11, "mean_absolute_difference_as_percent_of_the_mean_size": 1.2, "mean_absolute_difference_in_changes_between_members_as_percent_of_their_mean_size": 6.2}}}, {"quantity": "the threshold at 0 K of dissociative attachment, with the electron on what remains, in eV", "methods_and_checks": ["A threshold is the least energy that an electron has to bring for the parts at rest, with no barrier or resonance calculated, and a negative one means that the step gives out energy. Single points in PySCF, in a triple-zeta basis with diffuse functions (quadruple zeta for CCSD(T)), on ωB97X-D3(BJ) structures, with a shared spin–orbit shift and, unless the value is vertical, zero-point energy. A member may never have been made. Each ion has the lowest form that any start reached. Other isomers weren't searched for, and may lie lower. Thresholds of attachment aren't checked against measurements."], "members": [{"member": "e⁻ + SnHEt2 → SnHEt⁻ + C2H5 (X = H)", "ωB97M-V": 0.58, "PBE0-D3(BJ)": 0.51, "r²SCAN-D4": 0.33, "B2GP-PLYP-D3(BJ)": 0.55, "CCSD(T)": 0.55}, {"member": "e⁻ + SnEt3 → SnEt2⁻ + C2H5 (X = Et)", "ωB97M-V": 0.73, "PBE0-D3(BJ)": 0.66, "r²SCAN-D4": 0.48, "B2GP-PLYP-D3(BJ)": 0.67, "CCSD(T)": 0.69}, {"member": "e⁻ + SnEt2Cl → SnEtCl⁻ + C2H5 (X = Cl)", "ωB97M-V": 0.01, "PBE0-D3(BJ)": -0.01, "r²SCAN-D4": -0.16, "B2GP-PLYP-D3(BJ)": -0.02, "CCSD(T)": 0.0}], "agreement": {"margin": 0.05, "all methods": {"on_each_member's_sign": {"agree": 2, "disagree": 0, "too_close_to_tell": 1}, "on_each_pair's_order": {"agree": 3, "disagree": 0}}, "PBE0-D3(BJ) against ωB97M-V": {"on_each_member's_sign": {"agree": 2, "disagree": 0, "too_close_to_tell": 1}, "on_each_pair's_order": {"agree": 3, "disagree": 0}, "mean_difference": -0.0533, "mean_absolute_difference_as_percent_of_the_mean_size": 12.1, "mean_absolute_difference_in_changes_between_members_as_percent_of_their_mean_size": 6.9}, "r²SCAN-D4 against ωB97M-V": {"on_each_member's_sign": {"agree": 2, "disagree": 0, "too_close_to_tell": 1}, "on_each_pair's_order": {"agree": 3, "disagree": 0}, "mean_difference": -0.223, "mean_absolute_difference_as_percent_of_the_mean_size": 50.8, "mean_absolute_difference_in_changes_between_members_as_percent_of_their_mean_size": 11.1}, "B2GP-PLYP-D3(BJ) against ωB97M-V": {"on_each_member's_sign": {"agree": 2, "disagree": 0, "too_close_to_tell": 1}, "on_each_pair's_order": {"agree": 3, "disagree": 0}, "mean_difference": -0.04, "mean_absolute_difference_as_percent_of_the_mean_size": 9.1, "mean_absolute_difference_in_changes_between_members_as_percent_of_their_mean_size": 4.2}, "CCSD(T) against ωB97M-V": {"on_each_member's_sign": {"agree": 2, "disagree": 0, "too_close_to_tell": 1}, "on_each_pair's_order": {"agree": 3, "disagree": 0}, "mean_difference": -0.0267, "mean_absolute_difference_as_percent_of_the_mean_size": 6.1, "mean_absolute_difference_in_changes_between_members_as_percent_of_their_mean_size": 4.2}}}]}